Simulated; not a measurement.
{"formula": "K4YPu3O12", "space_group": "P-1", "property": "orbital make-up of the electronic states", "method": {"name": "r²SCAN+U (U = 1 eV on Pu), with Löwdin's projections of the states", "program": "dft", "known_error": "We haven't tested it with a U on an f shell, and without a U another choice of orbitals often changes a share by 10 to 60% of itself, and typically moves a centre by 0.1 eV, or by 0.3 for an early metal's d and 0.7 for a metal's p."}, "notes": ["The DFT code projects the states on free atoms' orbitals, made orthogonal by Löwdin's method, and our own script averages over energy, so counts and shares are approximate.", "A shell's centre is the mean energy of the middle 80% of its filled states, over all its element's atoms, and its marks are the means around their 10% and 90% points. Its count includes its share of the bonds, so a formally empty shell has one too.", "What a shell has below the lowest energy that is counted, as in the 2s bands of N, O and F, is left out, so its count can be short.", "Energies are from the valence-band top, and states are counted down to −12 eV, or −17 for K 3p. A shell may have gaps between its marks, so its centre is a mean and needn't be a level. Weight in a distant band can pull a mark far out, and the centre too.", "The U lowers the filled states of the shell that it acts on and raises the empty ones, so these figures depend on its size.", "In reality the 5f states of Pu are much changed by spin–orbit coupling and by correlation, which are left out, so their figures are only a rough guide.", "The shares of the highest filled and the lowest empty state are means over any states that are degenerate with them. Those within 0.3 eV can differ, since a flatter band nearby can outweigh that state.", "The rest of the states lies in shells that aren't named, such as most elements' outer s, or in no orbital, as between the atoms. Most metals' empty p shells aren't projected on, so their neighbours' counts and shares take in part of that weight.", "The d shells of Y and Pu are wide enough to take in part of the neighbours' states, so their weight in the filled states can be too high.", "The remaining notes are on the crystal's structure and ground state.", "With spin–orbit coupling a gap in r²SCAN+U is usually too narrow, so it needn't be nearer the real one than the gap without.", "r²SCAN+U can choose the wrong magnetic order, or give one to a crystal that really has none.", "With a U, an order of the f orbitals can distort a crystal far more than it really does."], "caution": "The crystal's structure or ground state is in some doubt; see the notes after the results.", "values": {"filled_shells": {"K 3p": {"electrons_per_atom": 6.0, "centre_eV": -12.34, "lower_mark_eV": -12.4, "upper_mark_eV": -12.3}, "Y 4d": {"electrons_per_atom": 1.1, "centre_eV": -3.18, "lower_mark_eV": -4.3, "upper_mark_eV": -1.5}, "Pu 6d": {"electrons_per_atom": 1.6, "centre_eV": -3.48, "lower_mark_eV": -4.3, "upper_mark_eV": -2.4}, "Pu 5f": {"electrons_per_atom": 4.7, "centre_eV": -1.94, "lower_mark_eV": -3.3, "upper_mark_eV": -0.3}, "O 2p": {"electrons_per_atom": 4.7, "centre_eV": -2.53, "lower_mark_eV": -4.0, "upper_mark_eV": -1.0}}, "shares_within_0.3_eV_of_the_valence_band_top_percent": {"Pu 5f": 55, "O 2p": 41, "Pu 6d": 1, "the rest": 3}, "shares_within_0.3_eV_of_the_conduction_band_bottom_percent": {"Pu 5f": 76, "O 2p": 19, "Y 4d": 1, "Pu 6d": 1, "the rest": 3}, "shares_of_the_highest_filled_state_percent": {"Pu 5f": 50, "O 2p": 45, "Pu 6d": 1, "the rest": 4}, "shares_of_the_lowest_empty_state_percent": {"Pu 5f": 73, "O 2p": 20, "Y 4d": 1, "Pu 6d": 1, "the rest": 4}}, "structure": {"cell": {"a": 7.363, "b": 7.376, "c": 7.378, "alpha": 109.52, "beta": 109.41, "gamma": 109.4}, "sites": [["K", "1a", 0, 0, 0], ["K", "1e", 0.5, 0.5, 0], ["K", "1f", 0.5, 0, 0.5], ["K", "1g", 0, 0.5, 0.5], ["Y", "1b", 0, 0, 0.5], ["Pu", "1c", 0, 0.5, 0], ["Pu", "1d", 0.5, 0, 0], ["Pu", "1h", 0.5, 0.5, 0.5], ["O", "2i", 0.0018, 0.2637, 0.7688], ["O", "2i", 0.2432, 0.5003, 0.2446], ["O", "2i", 0.2491, 0.7461, 0.9983], ["O", "2i", 0.2629, 0.995, 0.7593], ["O", "2i", 0.2684, 0.2685, 0.5022], ["O", "2i", 0.4949, 0.235, 0.2358]], "relaxed_in": "r²SCAN+U (U = 1 eV on Pu)", "starting_structure": "a calculated one from the Alexandria database"}, "ground_state": {"method": "r²SCAN+U", "program": "dft", "energy_above_hull_meV_per_atom": 34, "magnetic_order": "antiferromagnetic"}, "notes_on_the_results": {"notes": ["The highest energy at which K 3p holds most of the states is −12.24 eV, and the next band begins 7.35 eV above that.", "The remaining notes are on the crystal's structure and ground state.", "The crystal's structure is within 0.1 Å of space group I4/mmm.", "The crystal's relaxation began in space group Im-3m with 20 atoms in the primitive cell, and didn't keep that symmetry.", "The ground state's moments on plutonium are the spins alone, without the orbital moments that spin–orbit coupling brings. The real moments on plutonium, and their order, may be quite different, or they may vanish.", "The electrons with a U may settle in several states, and this is the lowest that a search found in this cell.", "The ground state's band edges weren't searched for again with spin–orbit coupling, so its gap with that may be too wide."]}, "run_times": {"this_property": ["r²SCAN+U single point with density of states (40 atoms, 3×3×3 k-mesh, 7×7×7 k-mesh for the density of states, spin-polarised): 5.9 min on 16 vCPUs (Intel Xeon)."]}}